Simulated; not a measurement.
{"formula": "AgHBr", "space_group": "Fmmm", "property": "band gap", "method": {"name": "HSE06, without phonons or spin–orbit coupling, but for the values that name the coupling", "program": "dft", "known_error": "In our tests on 80 compounds of Cu or Ag, HSE06 missed the measured gap by 0.35 eV on average, and was usually too narrow."}, "notes": ["Coordinates of k are in the reciprocal axes of the conventional cell."], "values": {"band_gap_eV": 3.19, "gap_type": "indirect", "valence_top_at": "zone-boundary point k = (0, 0, 1)", "conduction_bottom_at": "Γ", "least_direct_gap_eV": 3.32, "least_direct_gap_at": "Γ", "band_gap_with_spin_orbit_eV": 3.11}, "structure": {"cell": {"a": 5.974, "b": 6.001, "c": 14.435}, "sites": [["Ag", "8f", 0.25, 0.25, 0.25], ["H", "8g", 0.0624, 0, 0], ["Br", "8i", 0, 0, 0.3717]], "relaxed_in": "r²SCAN+rVV10", "starting_structure": "a calculated one from the Open Quantum Materials Database"}, "ground_state": {"method": "r²SCAN+rVV10", "program": "dft", "energy_above_hull_meV_per_atom": 59, "band_gap_eV": 2.3, "magnetic_order": "none"}, "notes_on_the_results": {"notes": ["The gap with spin–orbit coupling is HSE06's, less the 0.08 eV that the coupling takes from the gap in r²SCAN on this structure."]}, "run_times": {"this_property": ["HSE06 single point with band energies (6 atoms, 64 k-points, bands at 1 k-point): 13 s on 16 vCPUs (Intel Xeon).", "r²SCAN single point, 2 runs (6 atoms): 7 s (64 k-points) and 10 s (320 k-points) on 4 vCPUs (Intel Xeon).", "r²SCAN single point with band energies, 2 runs (6 atoms, 64 k-points): 7 s (bands at 8 k-points) and 11 s (bands at 87 k-points) on 4 vCPUs (Intel Xeon).", "r²SCAN+SOC single point with band energies (6 atoms, 64 k-points, with a search for the band edges over many further k-points): 8 s on 16 vCPUs (Intel Xeon).", "Together these used 7.9 vCPU-minutes.", "Of these, the runs added for a study of the band edges with spin–orbit coupling (methods run: r²SCAN, r²SCAN+SOC) used 4.5 vCPU-minutes.", "A calculation may also rest on runs that weren't added for it."]}}